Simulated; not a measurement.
{"material": "amorphous Ni₅₁Ta₄₉", "family": "amorphous metals", "design": {"base": "Ni", "second": "Ta", "second_percent": 49, "third": null, "third_percent": 0, "fourth": null, "fourth_percent": 0}, "nominal_atomic_percent": {"Ni": 51.0, "Ta": 49.0}, "method": "One cell of this glass, which learned potentials quenched from the melt and DFT then relaxed. One cell's values scatter about the glass's. So fast a quench leaves more disorder than a real glass has, and the composition may really crystallise or unmix. VASP then calculated the cells in r²SCAN at one k-point, without spin. A cell counts as relaxed if no force is over 0.15 eV/Å. For the moduli, our DFT code relaxed the atoms of this cell further, to a tolerance of 0.01 eV/Å, in r²SCAN at one k-point, at VASP's volume and with spin treated as in VASP. No atom moved by more than 0.04 Å. Our DFT code then relaxed the atoms again under each of six strains, at ±1%. A cell gives no moduli if an atom then moves by over 0.15 Å. One k-point is coarse for a metal, so a finer mesh could move the moduli either way. The moduli are Voigt's averages, an upper bound. Neighbours are counted within the mean of their solid-angle shells, and their means are over the atoms. The mean bond length averages each kind of bond's median. The formation energy is from the elements' crystals and molecules, whose runs had their own cutoff and k-meshes, with no correction.", "check_against_measurements": {"summary": "Against measurements on amorphous metals, this method's mean error, and its root-mean-square error in a change, were: density 3% high and 9% (31 cases); Young's modulus 9% low and 17% (58 cases, and 2 with no value). Over amorphous materials of all sorts, they were 1% high and 2% for 50 bond lengths, and 1% high and 13% for 53 coordination numbers. No formation energy or thermal conductivity was compared. Magnetisations were compared almost only for alloys rich in Fe, Co and Ni. The spins start parallel, so a dilute alloy can keep a moment here and really be no ferromagnet, as Co₄₅Y₅₅ did, with 0.12 T. Moduli for which DFT relaxed the atoms under strain, as here, weren't compared with measurements. In those that were, a learned potential proposed how the atoms shift, which relaxes them less fully, and so gives stiffer values. So this record's method is probably further below measured moduli, on average, than that comparison shows.", "properties": {"density": {"bar": "missed, with an error in a change of 9%, against a bar of 5.5% and 80% for predicting no change", "least_change_taken_as_resolved": "10%"}, "Young's modulus": {"bar": "unchecked", "least_change_taken_as_resolved": "22%"}}}, "atoms_in_the_cell": {"Ni": 50, "Ta": 48}, "density_g_per_cm3": 13.839, "youngs_modulus_gpa": 137.953, "mean_coordination": 12.49, "mean_bond_length_angstrom": 2.742, "formation_energy_ev_per_atom": -0.107, "bulk_modulus_gpa": 216.283, "shear_modulus_gpa": 49.492, "failures": [], "structure_from_the_learned_potential": {"cubic_cell_side_angstrom": 11.185, "positions_angstrom": {"Ni": [[0.43, 0.529, 7.104], [8.926, 4.292, 2.575], [4.428, 5.996, 2.169], [6.414, 1.544, 10.063], [8.435, 11.112, 10.52], [10.092, 7.338, 0.015], [0.765, 0.32, 3.153], [4.662, 10.236, 4.445], [1.187, 4.368, 5.443], [2.105, 1.797, 8.469], [8.627, 6.168, 8.835], [6.563, 3.006, 0.807], [1.666, 10.375, 1.095], [9.788, 1.418, 4.151], [3.266, 6.064, 8.629], [1.398, 8.35, 10.761], [11.005, 2.905, 7.197], [4.69, 4.683, 7.376], [8.057, 2.104, 2.57], [7.284, 3.947, 9.785], [6.753, 7.04, 2.829], [7.983, 10.029, 6.19], [0.967, 6.461, 1.137], [6.978, 8.13, 7.652], [10.053, 3.66, 4.97], [10.764, 8.235, 8.912], [1.789, 4.418, 1.977], [4.448, 8.115, 3.316], [4.869, 7.136, 7.084], [0.824, 9.259, 6.974], [3.122, 8.196, 5.687], [3.127, 0.982, 4.301], [8.494, 1.835, 8.973], [5.992, 10.228, 10.792], [5.281, 8.641, 9.241], [5.589, 5.137, 0.219], [0.351, 1.102, 0.652], [5.391, 3.59, 5.332], [8.642, 3.667, 7.277], [4.693, 1.243, 0.451], [9.323, 6.664, 2.244], [3.566, 9.678, 10.688], [10.485, 4.815, 0.738], [2.54, 1.157, 10.757], [2.851, 8.179, 1.457], [2.912, 5.749, 6.091], [4.947, 9.577, 7.003], [2.44, 1.748, 2.016], [1.224, 6.883, 7.356], [6.269, 9.501, 2.649]], "Ta": [[2.986, 8.456, 8.368], [8.245, 8.863, 1.255], [4.313, 0.42, 8.865], [4.231, 3.358, 9.639], [8.876, 8.575, 3.875], [0.95, 1.896, 5.142], [1.39, 3.451, 10.867], [0.334, 7.602, 5.069], [7.092, 5.59, 6.879], [10.511, 9.885, 10.909], [4.086, 10.501, 1.872], [0.117, 8.536, 2.242], [11.091, 5.401, 3.45], [0.574, 6.161, 9.745], [1.713, 4.278, 8.059], [5.681, 0.701, 5.96], [7.584, 11.143, 4.019], [8.037, 5.764, 0.326], [6.942, 10.812, 8.374], [6.322, 2.614, 7.745], [6.332, 4.458, 2.795], [3.2, 3.765, 3.926], [9.059, 2.485, 0.29], [10.391, 5.414, 6.835], [5.276, 1.76, 3.233], [11.099, 2.758, 2.422], [5.0, 5.992, 4.813], [1.497, 10.532, 9.29], [9.969, 4.087, 9.429], [3.57, 2.511, 6.642], [9.741, 11.157, 2.106], [3.152, 6.05, 11.058], [8.013, 8.418, 9.845], [4.009, 3.486, 1.217], [2.798, 10.846, 6.478], [5.503, 7.85, 0.606], [8.889, 1.252, 6.555], [7.64, 2.938, 4.866], [8.391, 5.898, 4.604], [5.865, 6.189, 9.266], [2.4, 6.641, 3.462], [6.955, 0.465, 1.228], [2.204, 9.611, 3.874], [10.596, 10.359, 5.073], [10.936, 1.459, 9.442], [6.349, 8.41, 5.153], [9.778, 10.372, 8.144], [9.227, 7.903, 6.677]]}}, "structure_relaxed_by_dft": {"cubic_cell_side_angstrom": 11.172, "positions_angstrom": {"Ni": [[0.493, 0.516, 7.102], [8.884, 4.36, 2.54], [4.354, 5.934, 2.153], [6.417, 1.618, 10.063], [8.486, 11.16, 10.509], [10.063, 7.284, 11.16], [0.789, 0.302, 3.097], [4.66, 10.149, 4.509], [1.193, 4.282, 5.386], [2.145, 1.791, 8.492], [8.626, 6.174, 8.854], [6.639, 3.04, 0.832], [1.653, 10.381, 1.051], [9.8, 1.374, 4.159], [3.214, 5.976, 8.604], [1.411, 8.317, 10.732], [10.964, 2.846, 7.14], [4.604, 4.696, 7.243], [8.155, 2.156, 2.578], [7.276, 3.985, 9.75], [6.711, 6.997, 2.79], [7.922, 9.99, 6.22], [0.931, 6.498, 1.16], [6.936, 8.094, 7.656], [10.049, 3.629, 4.925], [10.669, 8.135, 8.864], [1.897, 4.501, 1.946], [4.445, 8.076, 3.268], [4.825, 7.131, 7.1], [0.85, 9.263, 7.0], [3.191, 8.207, 5.661], [3.153, 0.913, 4.236], [8.508, 1.845, 8.936], [6.033, 10.175, 10.894], [5.289, 8.73, 9.234], [5.594, 5.107, 0.241], [0.353, 1.103, 0.663], [5.445, 3.584, 5.292], [8.65, 3.664, 7.235], [4.751, 1.22, 0.469], [9.31, 6.692, 2.257], [3.589, 9.722, 10.697], [10.488, 4.83, 0.746], [2.591, 1.159, 10.812], [2.819, 8.205, 1.443], [2.799, 5.807, 6.037], [4.98, 9.576, 7.004], [2.33, 1.916, 2.073], [1.222, 6.916, 7.375], [6.25, 9.477, 2.644]], "Ta": [[2.983, 8.388, 8.455], [8.21, 8.878, 1.25], [4.334, 0.411, 8.886], [4.171, 3.369, 9.534], [8.828, 8.58, 3.84], [0.983, 1.83, 5.108], [1.373, 3.437, 10.847], [0.304, 7.583, 5.096], [7.052, 5.561, 6.929], [10.481, 9.798, 10.844], [4.075, 10.48, 1.905], [0.09, 8.559, 2.248], [11.064, 5.431, 3.479], [0.619, 6.127, 9.736], [1.668, 4.202, 7.961], [5.669, 0.693, 5.955], [7.557, 11.106, 4.018], [8.012, 5.788, 0.339], [6.95, 10.855, 8.418], [6.322, 2.634, 7.75], [6.296, 4.473, 2.809], [3.213, 3.811, 3.906], [9.056, 2.509, 0.256], [10.395, 5.406, 6.803], [5.253, 1.76, 3.251], [11.095, 2.851, 2.443], [4.951, 5.974, 4.822], [1.553, 10.525, 9.326], [9.968, 4.103, 9.41], [3.6, 2.477, 6.614], [9.755, 0.005, 2.098], [3.135, 6.054, 11.062], [7.968, 8.409, 9.833], [4.026, 3.434, 1.121], [2.82, 10.821, 6.501], [5.463, 7.818, 0.612], [8.871, 1.197, 6.544], [7.677, 2.897, 4.868], [8.351, 5.89, 4.641], [5.776, 6.204, 9.273], [2.382, 6.688, 3.453], [7.005, 0.514, 1.264], [2.18, 9.601, 3.906], [10.603, 10.338, 5.057], [10.979, 1.454, 9.436], [6.329, 8.309, 5.133], [9.802, 10.365, 8.133], [9.166, 7.88, 6.636]]}}, "run_times": ["tight r²SCAN relaxation in our DFT code, 6 runs (98 to 102 atoms): 51 to 148 s each on 16 vCPUs (AMD EPYC).", "r²SCAN relaxations in our DFT code at a strain of each sign, 31 runs (98 to 102 atoms): 93 to 275 s each on 16 vCPUs (AMD EPYC, Intel Xeon)."]}